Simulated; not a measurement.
{"material": "amorphous Lu₀.₈Sc₀.₂O₁.₅ on GaN", "family": "amorphous insulators on GaN and silicon carbide", "design": {"channel": "GaN", "host": "Lu", "guest": "Sc", "share": 0.2, "nitrogen": 0}, "what": "one cell of amorphous Lu₀.₈Sc₀.₂O₁.₅", "formula": "Lu32Sc8O60", "method": "Quenched from the melt with the learned potential PET-MAD, which also gave the vibrations, and relaxed with its cell in r²SCAN (our DFT code). The gap with vibrations is from one snapshot, so its difference from the gap at rest is noisy. A gap is at Γ. It passes over one filled level for every 20 anions, and up to as many empty ones that are spread over fewer than ten atoms. The optical permittivity is from r²SCAN in VASP.", "check_against_measurements": {"summary": "Barriers for holes were compared with 18 photoemission values from three groups, mostly of simple oxides on GaN. A change of insulator within one group's values was 0.63 eV off, against 1.03 eV for predicting no change, but among the metal oxides alone it was hardly better than predicting no change. Barriers for electrons failed the same check (1.6 eV off, no better than no change), and oxynitrides, the interface's own dipole and the other properties are unchecked.", "properties": {"barrier for holes": {"bar": "missed, with an error in a change of 0.63 eV, where 0.5 was allowed and predicting no change gives 1.03", "least_change_taken_as_resolved": "0.65 eV"}}, "failed": {"barrier for electrons": "an error in a change of 1.63 eV, against a bar of 0.50 and 1.60 for predicting no change"}}, "known_limit": "Against 12 measured cases on GaN and SiC, ten of this method's conduction edges were within about 0.8 eV, as often high as low. MgO's was about 3 eV too low, and that of an oxide of Al and Ti 1.5 eV too high. So a change in the barrier for electrons between insulators was no better than predicting none.", "caveats": ["By our own rule, a cell is partly crystallised if its cations' strongest Bragg peak is over half a perfect crystal's. Glassy ones have 0.15 to 0.4 of it, and some lie between.", "The hybrid's gaps of these glasses can miss those of real films by about 2 eV either way. Silica's is 9.9 eV against a measured 8.9 (Afanas'ev and Stesmans, 2000), and MgO's barriers on GaN are 2.3 eV for holes and 0.1 for electrons, against a measured 1.2 and 2.8 (Supardan and colleagues, 2019)."], "quench_ps": 14.4, "partly_crystallised": false, "density_g_cm3": 8.42, "optical_permittivity_zz": 3.838, "gap_ev": {"r2scan": 3.912, "hse06": 5.024, "dielectric_dependent_pbe0": 5.86, "dielectric_dependent_pbe0_with_vibrations": 5.657}, "cations": {"Lu": {"anions_around": 6.188, "median_bond_angstrom": 2.24}, "Sc": {"anions_around": 5.5, "median_bond_angstrom": 2.091}}, "largest_force_left_ev_angstrom": 0.036, "structure_from_learned_potential": {"lattice_angstrom": [[11.093, 0.0, 0.0], [0.0, 11.093, 0.0], [0.0, 0.0, 11.093]], "sites_fractional": [["O", 0.6118, 0.8748, 0.4389], ["Lu", 0.9558, 0.2522, 0.0933], ["Lu", 0.7035, 0.4381, 0.1062], ["Lu", 0.0727, 0.539, 0.1082], ["O", 0.7352, 0.0347, 0.2136], ["O", 0.9934, 0.5256, 0.4924], ["O", 0.2006, 0.7205, 0.7648], ["Lu", 0.2024, 0.3562, 0.8363], ["Lu", 0.8857, 0.4545, 0.3312], ["Sc", 0.5327, 0.4178, 0.8164], ["O", 0.7988, 0.5449, 0.769], ["O", 0.8792, 0.247, 0.7333], ["Lu", 0.3079, 0.0571, 0.2187], ["Lu", 0.3103, 0.2763, 0.5777], ["O", 0.9697, 0.2144, 0.4487], ["O", 0.4496, 0.8161, 0.8689], ["O", 0.7255, 0.7625, 0.6853], ["O", 0.4259, 0.3692, 0.4395], ["Lu", 0.6116, 0.3901, 0.5094], ["O", 0.0464, 0.3761, 0.2186], ["Lu", 0.8001, 0.7129, 0.861], ["Lu", 0.8021, 0.1616, 0.3478], ["O", 0.5247, 0.3593, 0.143], ["O", 0.9668, 0.7842, 0.8748], ["O", 0.4878, 0.1071, 0.1499], ["Sc", 0.0566, 0.8429, 0.724], ["O", 0.2926, 0.2647, 0.2233], ["Sc", 0.4827, 0.2481, 0.2925], ["O", 0.9388, 0.9876, 0.6759], ["Lu", 0.5245, 0.2041, 0.9924], ["O", 0.2359, 0.5396, 0.2257], ["O", 0.8029, 0.4105, 0.5124], ["Lu", 0.5377, 0.7217, 0.6866], ["O", 0.1327, 0.2083, 0.6713], ["O", 0.1765, 0.07, 0.3697], ["O", 0.3813, 0.8785, 0.2468], ["O", 0.1442, 0.9712, 0.8399], ["Lu", 0.295, 0.8259, 0.4543], ["O", 0.4491, 0.0824, 0.3762], ["O", 0.1791, 0.9121, 0.5934], ["O", 0.4106, 0.6229, 0.0803], ["Sc", 0.2941, 0.7231, 0.2008], ["Lu", 0.8825, 0.4023, 0.8519], ["O", 0.9069, 0.4499, 0.0338], ["Sc", 0.1213, 0.2469, 0.323], ["O", 0.7297, 0.6263, 0.0317], ["Lu", 0.8076, 0.7175, 0.1973], ["O", 0.9525, 0.9287, 0.4248], ["O", 0.0573, 0.2725, 0.9275], ["Lu", 0.0642, 0.0543, 0.5318], ["O", 0.3741, 0.1054, 0.6309], ["O", 0.8078, 0.7232, 0.4215], ["Lu", 0.3479, 0.4278, 0.1031], ["O", 0.204, 0.6579, 0.4921], ["O", 0.2122, 0.4928, 0.9697], ["O", 0.9774, 0.7196, 0.6178], ["O", 0.6247, 0.9841, 0.7058], ["O", 0.5054, 0.5941, 0.8332], ["O", 0.1603, 0.9951, 0.1252], ["Lu", 0.3186, 0.9658, 0.7486], ["O", 0.9649, 0.6178, 0.2496], ["O", 0.9336, 0.0698, 0.9828], ["O", 0.6803, 0.1019, 0.9251], ["O", 0.6374, 0.2617, 0.3737], ["O", 0.1536, 0.8074, 0.3104], ["Lu", 0.5649, 0.9581, 0.2632], ["Lu", 0.9914, 0.3429, 0.5839], ["Lu", 0.0738, 0.8827, 0.0029], ["Lu", 0.014, 0.1195, 0.8148], ["O", 0.4225, 0.8542, 0.6045], ["Lu", 0.3066, 0.6599, 0.909], ["Sc", 0.042, 0.9652, 0.262], ["O", 0.7155, 0.5466, 0.2754], ["Lu", 0.5237, 0.0206, 0.5422], ["O", 0.398, 0.3421, 0.9179], ["Lu", 0.7124, 0.1594, 0.7141], ["O", 0.665, 0.3602, 0.9241], ["O", 0.4289, 0.0699, 0.8851], ["Lu", 0.1345, 0.5841, 0.6513], ["Sc", 0.5706, 0.9629, 0.8699], ["O", 0.729, 0.0871, 0.5268], ["Lu", 0.8146, 0.5999, 0.5856], ["O", 0.4051, 0.6679, 0.3641], ["O", 0.291, 0.4408, 0.6826], ["O", 0.9217, 0.8665, 0.1367], ["O", 0.6949, 0.8563, 0.9608], ["O", 0.981, 0.1336, 0.2365], ["O", 0.8078, 0.3113, 0.2101], ["Lu", 0.5991, 0.685, 0.3776], ["O", 0.1743, 0.3533, 0.4632], ["O", 0.1833, 0.7268, 0.0494], ["O", 0.5821, 0.3028, 0.6777], ["Lu", 0.0176, 0.7164, 0.4189], ["Lu", 0.5631, 0.7193, 0.0232], ["Lu", 0.2919, 0.5102, 0.4036], ["O", 0.6199, 0.7794, 0.2003], ["Sc", 0.7921, 0.992, 0.0487], ["O", 0.6024, 0.5872, 0.5514], ["O", 0.0426, 0.4478, 0.7499], ["Lu", 0.7939, 0.8981, 0.5466]]}, "structure_after_r2scan": {"lattice_angstrom": [[10.936, -0.068, 0.233], [-0.068, 11.099, 0.007], [0.233, 0.007, 11.246]], "sites_fractional": [["O", 0.6267, 0.8816, 0.4405], ["Lu", 0.9494, 0.2555, 0.0977], ["Lu", 0.7028, 0.4447, 0.1115], ["Lu", 0.0796, 0.5421, 0.1095], ["O", 0.7361, 0.0465, 0.2105], ["O", 0.987, 0.5276, 0.4984], ["O", 0.1976, 0.7236, 0.7713], ["Lu", 0.2033, 0.3632, 0.8344], ["Lu", 0.8891, 0.461, 0.3331], ["Sc", 0.5592, 0.4234, 0.8219], ["O", 0.7677, 0.5317, 0.7776], ["O", 0.8807, 0.252, 0.7363], ["Lu", 0.3098, 0.0388, 0.2188], ["Lu", 0.2973, 0.2827, 0.57], ["O", 0.9695, 0.215, 0.4494], ["O", 0.4668, 0.799, 0.8722], ["O", 0.7183, 0.7569, 0.6922], ["O", 0.4252, 0.3769, 0.4308], ["Lu", 0.6033, 0.379, 0.5146], ["O", 0.0468, 0.3773, 0.2149], ["Lu", 0.7887, 0.7113, 0.8622], ["Lu", 0.7986, 0.1635, 0.3536], ["O", 0.5242, 0.3665, 0.1526], ["O", 0.9579, 0.7868, 0.8835], ["O", 0.4915, 0.1131, 0.1629], ["Sc", 0.0531, 0.8462, 0.7293], ["O", 0.2953, 0.2538, 0.225], ["Sc", 0.4735, 0.2563, 0.2833], ["O", 0.9348, 0.9893, 0.684], ["Lu", 0.5262, 0.1958, 0.9901], ["O", 0.2423, 0.5409, 0.2248], ["O", 0.7945, 0.3996, 0.5017], ["Lu", 0.5279, 0.7154, 0.6864], ["O", 0.1297, 0.2082, 0.6653], ["O", 0.169, 0.0738, 0.365], ["O", 0.4209, 0.865, 0.1545], ["O", 0.1431, 0.9766, 0.8391], ["Lu", 0.3046, 0.8382, 0.4645], ["O", 0.4122, 0.9918, 0.3795], ["O", 0.178, 0.9213, 0.5965], ["O", 0.4174, 0.6124, 0.0685], ["Sc", 0.2979, 0.7271, 0.198], ["Lu", 0.8778, 0.4026, 0.8598], ["O", 0.9048, 0.4618, 0.041], ["Sc", 0.1204, 0.247, 0.3189], ["O", 0.7148, 0.6286, 0.03], ["Lu", 0.8199, 0.709, 0.1732], ["O", 0.9558, 0.9217, 0.4277], ["O", 0.0514, 0.2809, 0.9258], ["Lu", 0.0571, 0.0549, 0.5301], ["O", 0.3826, 0.12, 0.6205], ["O", 0.8101, 0.7159, 0.4432], ["Lu", 0.3516, 0.4289, 0.0945], ["O", 0.2024, 0.6626, 0.4922], ["O", 0.2148, 0.4923, 0.9678], ["O", 0.9737, 0.721, 0.6275], ["O", 0.621, 0.9835, 0.6946], ["O", 0.4684, 0.5722, 0.8002], ["O", 0.1598, 0.9955, 0.1227], ["Lu", 0.3199, 0.9806, 0.7375], ["O", 0.9751, 0.6274, 0.2548], ["O", 0.9329, 0.0805, 0.9875], ["O", 0.6811, 0.0975, 0.915], ["O", 0.5955, 0.2041, 0.4034], ["O", 0.1762, 0.8222, 0.3093], ["Lu", 0.5711, 0.9528, 0.2622], ["Lu", 0.9904, 0.345, 0.5822], ["Lu", 0.081, 0.8796, 0.0013], ["Lu", 0.0117, 0.1228, 0.8163], ["O", 0.4203, 0.8557, 0.6151], ["Lu", 0.3146, 0.6604, 0.9039], ["Sc", 0.0377, 0.9689, 0.2601], ["O", 0.7246, 0.554, 0.2745], ["Lu", 0.5361, 0.0374, 0.5272], ["O", 0.4091, 0.3394, 0.9196], ["Lu", 0.7175, 0.1568, 0.7147], ["O", 0.6758, 0.351, 0.9399], ["O", 0.4318, 0.0624, 0.8837], ["Lu", 0.1327, 0.591, 0.6552], ["Sc", 0.5749, 0.955, 0.8607], ["O", 0.7474, 0.0891, 0.5329], ["Lu", 0.8087, 0.5922, 0.5928], ["O", 0.4126, 0.6862, 0.3568], ["O", 0.2744, 0.4421, 0.6699], ["O", 0.925, 0.8723, 0.1356], ["O", 0.6968, 0.8594, 0.9631], ["O", 0.9767, 0.1365, 0.2377], ["O", 0.7975, 0.3169, 0.2254], ["Lu", 0.6166, 0.6888, 0.3851], ["O", 0.1702, 0.3586, 0.4533], ["O", 0.1822, 0.7234, 0.0536], ["O", 0.5923, 0.3054, 0.6865], ["Lu", 0.0202, 0.7227, 0.4234], ["Lu", 0.5509, 0.7476, 0.0518], ["Lu", 0.2957, 0.5213, 0.4002], ["O", 0.6487, 0.7848, 0.2135], ["Sc", 0.7935, 0.9916, 0.0498], ["O", 0.6005, 0.5781, 0.5495], ["O", 0.0346, 0.4536, 0.7504], ["Lu", 0.7909, 0.894, 0.5567]]}, "run_times": ["r²SCAN and HSE06 on the channel's crystal in our DFT code (4 atoms): 11 s on 16 vCPUs (Intel Xeon).", "melt, quench and vibrations of the glass with PET-MAD, 6 runs (100 atoms): 2,195 to 3,966 s each on 4 vCPUs (AMD EPYC).", "r²SCAN relaxation of the glass in our DFT code, 6 runs (100 atoms): 201 to 616 s each on 16 vCPUs (AMD EPYC, Intel Xeon).", "levels of the glass in our DFT code, once with HSE06 and twice with dielectric-dependent PBE0, 6 runs (100 atoms): 675 to 823 s each on 16 vCPUs (Intel Xeon).", "melt and quench of the insulator on the channel with PET-MAD, 10 runs (277 atoms): 797 to 1,746 s each on 16 vCPUs (AMD EPYC, Intel Xeon).", "r²SCAN relaxation of the stack in our DFT code, 10 runs (367 atoms): 353 to 829 s each on 16 vCPUs (AMD EPYC, Intel Xeon)."]}